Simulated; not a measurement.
{"formula": "LaMnO3", "space_group": "R-3c", "property": "band gap", "method": {"name": "HSE06, without phonons or spin–orbit coupling", "program": "dft", "known_error": "In our tests HSE06 and r²SCAN disagreed on which magnets are half-metals, as on Co₂MnSi and Co₂FeSi, and we have no test of one spin's gap against measurement."}, "notes": ["HSE06 exaggerates a metal's splitting of the spins, and can make a half-metal of one that really has no such gap, or no moments.", "The calculation keeps the crystal's symmetry, so it could miss a gap that needs orbitals or charges to order, or atoms to pair.", "The remaining notes are on the crystal's structure and ground state.", "r²SCAN+U can choose the wrong magnetic order, or give one to a crystal that really has none."], "caution": "The crystal's structure or ground state is in some doubt; see the notes after the results.", "structure": {"cell": {"a": 5.585, "c": 13.406}, "sites": [["La", "6a", 0, 0, 0.25], ["Mn", "6b", 0, 0, 0], ["O", "18e", 0.4345, 0, 0.25]], "relaxed_in": "r²SCAN+U (U = 1.7 eV on Mn)", "starting_structure": "a calculated one from the Open Quantum Materials Database"}, "values": {"band_gap_eV": 0.0, "gap_of_one_spin_eV": 5.25, "sizes_of_the_largest_moments_within_atomic_spheres_μB": {"Mn": 3.52}}, "measured": ["Measured on LaMnO3 (orthorhombic perovskite, Pnma): band gap 1.3 eV.", "Measured on LaMnO3 (Pnma): band gap 1.1 eV (approximate value).", "Measured on LaMnO3 (Pnma): ordered moment 3.7 μB (for Mn).", "Measured on LaMnO3 (perovskite, Pnma): ordered moment 3.9 μB (for Mn)."], "ground_state": {"method": "r²SCAN+U", "program": "dft", "energy_above_hull_meV_per_atom": 0, "band_gap_eV": 0.0, "magnetic_order": "ferromagnetic", "kind_of_order_is_decided_in_this_method": false}, "notes_on_the_results": {"notes": ["The valence and conduction bands overlap, by at least 0.46 eV.", "It is a half-metal in HSE06: the minority spin has a gap of 5.25 eV, with the Fermi level about 3.0 eV above the gap's lower edge.", "In r²SCAN+U it is a half-metal too.", "The remaining notes are on the crystal's structure and ground state.", "The Mn ions lie on a symmetry axis and, by a rough count from the net moment, may have their d level partly filled, and no run started from a Jahn–Teller distortion that alternates from ion to ion. So r²SCAN+U could have missed a gap that needs such a distortion, or an order of the orbitals or charges.", "The crystal comes out as a metal with its U, which suits insulators: a U favours moments, and an order of charges or orbitals that would open a gap can be missed."]}, "run_times": {"this_property": ["HSE06 single point with band energies, 2 runs (10 atoms, 5×5×5 k-mesh, bands at 13 k-points, spin-polarised): 46 to 53 s each on 16 vCPUs (AMD EPYC).", "PBEsol+U single point, 6 runs (10 atoms, 3×3×3 k-mesh, spin-polarised): 5 to 8 s each on 4 vCPUs (AMD EPYC), summing to 41 s.", "PBEsol+U search for the lowest filling of the orbitals (10 atoms, 3×3×3 k-mesh, spin-polarised, light settings): 6 s on 4 vCPUs (AMD EPYC).", "Together these used 30 vCPU-minutes."]}}